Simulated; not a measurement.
{"step": "CHCHCHCHCHCH* → CHCHCHCHCHC* + H*", "face": "Rh(111)", "about": "Part of a network of reactions for the thermal atomic layer deposition of Rh on itself. The slab was cut from the crystal at rev-vdW-DF2's lattice (a = 3.811 Å), and is 6.6 Å thick, with its lowest 50% of atoms held. In rev-vdW-DF2's tests of this slab with Cl, CO and an adatom, a finer k-mesh than the energies' moved an energy of adsorption by up to 0.01 eV (0.6%), a wider cell (where the site was the same) by 0.04 eV (2.1%), and more held layers by 0.06 eV (3.0%), where the percentages are of those energies' mean size. The clean slab has no moment in rev-vdW-DF2, but r²SCAN+rVV10 has a magnetic state that is 3 meV an atom lower, which isn't used.", "method": "Plane-wave PAW DFT in our DFT code. rev-vdW-DF2 made the structures and vibrations, from starts that learned potentials proposed, and r²SCAN+rVV10, optB88-vdW and RPBE are single points on those structures. optB88-vdW is close kin to rev-vdW-DF2, so their agreement shows little, and RPBE has no dispersion, so it binds large fragments too weakly. A star marks what is adsorbed. Each fragment is alone in its cell on a clean face, where a film that grows is crowded and rough. Energies are electronic, with no zero-point energy unless they say so. The slab is Rh64, with its lowest 32 atoms held, in a cell of 1.01 nm² by 22.5 Å, with a dipole correction. Its k-mesh is 2×2 shifted for structures and 3×3 shifted for energies, which are extrapolated from a Gaussian smearing of 0.2 eV. Each energy had a search for lower electronic states. rev-vdW-DF2's also tested for a magnet, and the other methods have spin only where it found one. Wavenumbers are with the slab held still, so by the reduced mass the stretch of a bond to one of its atoms is too low, by up to about half where that atom is much the lighter. Reactants and products are each at their lowest found, and apart, from runs that aren't among those timed here. Atoms count as bonded within 1.22 times the sum of their covalent radii plus 0.1 Å, and hollows of different stacking aren't told apart.", "search": "The learned potential PET-MAD began 18 scans and 40 guesses with the bonds half made, and refined the lowest, which it also tried at 24 other places. Another learned potential climbed from 32 copies of the lowest tops. DFT tried 3 of the lowest paths, and a lower one may exist. Moves between sites and conformers are taken to be faster than the step. One calculator jumped between all these structures, which is the likely cause of any warning on its trajectory's energy.", "known_errors": ["Against 15 barriers of small molecules on Ru, Rh, Ir and NiAl, derived from measurements (three are those of functionals that match molecular beams, one of them RPBE), the mean absolute error was 0.41 eV (46% of the mean size) in rev-vdW-DF2, 0.50 (55%) in r²SCAN+rVV10, 0.35 (39%) in optB88-vdW and 0.16 (18%) in RPBE. On average rev-vdW-DF2 put the 7 from the gas 0.56 eV (77%) too low, the 5 splittings on the surface 0.29 eV (31%) too low and the 3 recombinations 0.28 eV (22%) too high. In rev-vdW-DF2, 29 differences between them of over 0.2 eV (0.87 on average) were 58% off, and 86% had the right sign. So rev-vdW-DF2 missed our pass mark (0.2 eV and 25%, with differences under 50% off and 85% right in sign). RPBE met it. Trends between faces are barely tested. No measured case had a halogen, a precursor or a large ligand, or was on Mo or a silicide.", "A random 162 steps were searched again on PET-MAD alone, about three times as hard and from another seed. In rev-vdW-DF2 its top was over 0.1 eV lower (about 14% of a typical barrier) in 24, and that much higher in 11. Only 10 of the lower ones were converged saddles that lead to the products, and those were at most 0.5 eV lower.", "As a test of the program alone, VASP made r²SCAN+rVV10 single points on the same structures for 1099 steps of smaller fragments without spin. Its barriers differed from our DFT code's by a mean 0.004 eV (0.6% of their mean size), and by at most 0.03."], "outcome": "The top is a saddle that was converged on DFT's forces, with a negative curvature along its mode. DFT relaxations from its two sides gave the structures before and after it. Those could stop at 0.05 eV/Å, so either may be a shelf and no true minimum.", "top_above_the_reactants_eV": {"rev-vdW-DF2": 0.4, "r²SCAN+rVV10": 0.33, "optB88-vdW": 0.51, "RPBE": 0.48, "range": "0.18 eV, 42% of their mean size (0.18 eV without RPBE)"}, "reaction_energy_eV": {"rev-vdW-DF2": -0.19, "r²SCAN+rVV10": -0.3, "optB88-vdW": -0.08, "RPBE": -0.12, "range": "0.22 eV, 128% of their mean size (0.22 eV without RPBE)", "signs": "agree"}, "rates": {"about": "By transition-state theory, at kT/h over the highest in free energy of the top and the two sides, with no tunnelling, diffusion or count of equivalent paths. Where two fragments meet, a constant is per site, and is to be multiplied by both coverages. The adsorbate's atoms vibrate harmonically on a rigid slab, with imaginary modes and those under 50 cm⁻¹ raised to that, which understates the entropy of what is loosely bound.", "°C": [200, 300, 400], "forward": {"rev-vdW-DF2_zero_point_change_to_the_top_eV": -0.16, "rev-vdW-DF2_prefactor_over_the_top_at_300_°C_per_s": "1.0e+13", "log10_rate_constant_per_s": {"rev-vdW-DF2": [10.4, 10.9, 11.3], "r²SCAN+rVV10": [11.0, 11.4, 11.7], "optB88-vdW": [9.1, 9.9, 10.4], "RPBE": [9.5, 10.2, 10.7], "range": [1.9, 1.5, 1.3], "range_without_RPBE": [1.9, 1.5, 1.3]}}, "backward": {"rev-vdW-DF2_zero_point_change_to_the_top_eV": -0.02, "rev-vdW-DF2_prefactor_over_the_top_at_300_°C_per_s": "1.2e+13", "log10_rate_constant_per_s": {"rev-vdW-DF2": [6.9, 8.0, 8.8], "r²SCAN+rVV10": [6.4, 7.6, 8.5], "optB88-vdW": [6.9, 8.0, 8.8], "RPBE": [6.8, 8.0, 8.8], "range": [0.5, 0.4, 0.3], "range_without_RPBE": [0.5, 0.4, 0.3]}}}, "in_rev-vdW-DF2": {"apart": {"CHCHCHCHCHCH*": "C to 2 Rh (×2); C to 1 Rh (×4)", "CHCHCHCHCHC*": "C to 3 Rh (×2); C to 1 Rh (×4)", "H*": "H to 3 Rh"}, "along_the_path": {"before": {"eV_against_the_top_on_the_structures_mesh": -0.36, "parting_C11–H12_Å": 1.12, "bonded": "C to 3 Rh (×2); C to 1 Rh (×4)"}, "top": {"eV_against_the_top_on_the_structures_mesh": 0.0, "parting_C11–H12_Å": 1.58, "bonded": "C to 3 Rh (×2); C to 1 Rh (×4); H to 1 Rh"}, "after": {"eV_against_the_top_on_the_structures_mesh": -0.61, "parting_C11–H12_Å": 3.25, "bonded": "C to 3 Rh (×2); C to 1 Rh (×4); H to 3 Rh"}}, "at_the_top": {"bonds_to_the_slab_Å": {"C1–Rh(s)": [2.01, 2.14, 2.33], "C3–Rh(s)": [2.19], "C5–Rh(s)": [2.16], "C7–Rh(s)": [2.24], "C9–Rh(s)": [2.2], "C11–Rh(s)": [1.96, 2.0, 2.05], "H12–Rh(s)": [1.64]}, "own_bonds_Å": {"C1–C3": 1.43, "C3–C5": 1.46, "C5–C7": 1.44, "C7–C9": 1.47, "C9–C11": 1.42}, "bader_charge_e": -0.53, "bader_charges_e": {"C1": -0.27, "C3": -0.05, "C5": -0.05, "C7": -0.06, "C9": -0.04, "C11": -0.3}, "work_function_eV": {"clean": 5.43, "with_it": 4.46}, "d_band_centre_of_the_bonded_atoms_when_clean_eV": -1.77, "largest_move_of_a_slab_atom_Å": 0.21, "wavenumbers_cm-1": "787i 146 199 259 321 331 353 388 408 469 491 511 543 618 717 770 780 802 828 851 943 966 1076 1166 1185 1217 1344 1364 1380 1404 1824 2742 2993 3017 3027 3035", "structure_Å": "C1 0.00 0.00 1.56; H2 0.84 0.54 2.07; C3 -0.47 -1.19 2.19; H4 0.19 -1.71 2.90; C5 -1.87 -1.60 2.24; H6 -2.01 -2.59 2.69; C7 -3.07 -0.80 2.24; H8 -3.93 -1.32 2.66; C9 -3.30 0.64 2.13; H10 -4.06 1.07 2.79; C11 -2.50 1.49 1.31; H12 -2.53 2.99 1.80; Rh(s) 1.56 0.80 0.02; Rh(s) 0.17 -1.57 0.12; Rh(s) -1.12 0.80 0.10; Rh(s) -2.59 -1.60 0.20; Rh(s) -3.94 0.77 0.03; Rh(s) -2.55 3.14 0.17"}}, "run_times": ["a search for a fragment's poses with the learned potential PET-MAD (76 atoms): 660 s on 16 vCPUs (AMD EPYC).", "a search for a step's saddles with the learned potential PET-MAD (76 atoms): 626 s on 16 vCPUs (AMD EPYC).", "rev-vdW-DF2 search for a saddle and its ends in our DFT code, with the learned potential PET-MAD choosing the steps (76 atoms): 616 s on 16 vCPUs (AMD EPYC).", "rev-vdW-DF2 relaxation of a slab in our DFT code (64 atoms): 27 s on 16 vCPUs (AMD EPYC).", "rev-vdW-DF2 single point on a slab in our DFT code, with a search for lower electronic states, 3 runs (64 to 76 atoms): 21 to 330 s each on 16 vCPUs (AMD EPYC).", "r²SCAN+rVV10 single point on a slab in our DFT code, with a search for lower electronic states, 2 runs (64 to 76 atoms): 103 to 193 s each on 16 vCPUs (AMD EPYC).", "optB88-vdW single point on a slab in our DFT code, with a search for lower electronic states, 2 runs (64 to 76 atoms): 43 to 72 s each on 16 vCPUs (AMD EPYC).", "RPBE single point on a slab in our DFT code, with a search for lower electronic states, 2 runs (64 to 76 atoms): 26 to 45 s each on 16 vCPUs (AMD EPYC).", "searches for saddles and their ends with a learned potential, and not DFT (76 atoms): 7 s on one shared H100.", "rev-vdW-DF2 force constants of an adsorbate by finite differences in our DFT code, 2 runs (76 atoms): 580 to 697 s each on 16 vCPUs (AMD EPYC)."]}